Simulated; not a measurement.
{"fragment": "CCHNHC", "formula": "C3H2N", "face": "Ni(111)", "about": "Part of a network of reactions for the thermal atomic layer deposition of Ni on itself. The slab was cut from the crystal at rev-vdW-DF2's lattice (a = 3.497 Å), and is 6.1 Å thick, with its lowest 50% of atoms held. It's a magnet in rev-vdW-DF2, with up to 0.7 μB on an atom, and the learned potentials that proposed its structures take no spin. In rev-vdW-DF2's tests of this slab with Cl, CO and an adatom, a finer k-mesh than the energies' moved an energy of adsorption by up to 0.01 eV (0.8%), a wider cell (where the site was the same) by 0.007 eV (0.4%), and more held layers by 0.01 eV (0.6%), where the percentages are of those energies' mean size. r²SCAN+rVV10 makes the clean slab a stronger magnet than rev-vdW-DF2 does (0.81 μB an atom against 0.65), and can stand apart on it: counted from CH₄ and H₂, it puts a C atom 0.48 eV higher, against at most 0.13 on the pure metals without spin.", "method": "Plane-wave PAW DFT. rev-vdW-DF2 made the structures and vibrations, from starts that learned potentials proposed, and r²SCAN+rVV10, optB88-vdW and RPBE are single points on those structures. optB88-vdW is close kin to rev-vdW-DF2, so their agreement shows little, and RPBE has no dispersion, so it binds large fragments too weakly. A star marks what is adsorbed. Each fragment is alone in its cell on a clean face, where a film that grows is crowded and rough. Energies are electronic, with no zero-point energy unless they say so. The slab is Ni64, with its lowest 32 atoms held, in a cell of 0.85 nm² by 22.5 Å, with a dipole correction. Its k-mesh is 2×2 shifted for structures and 3×3 shifted for energies, which are extrapolated from a Gaussian smearing of 0.2 eV. Each energy had a search for lower electronic states. rev-vdW-DF2's also tested for a magnet, and the other methods have spin only where it found one. Free molecules and solids were relaxed in rev-vdW-DF2 too, in cells and meshes of their own, and each method has one cutoff for them and the slab. Atoms count as bonded within 1.22 times the sum of their covalent radii plus 0.1 Å, and hollows of different stacking aren't told apart. Wavenumbers are with the slab held still, so by the reduced mass the stretch of a bond to one of its atoms is too low, by up to about half where that atom is much the lighter.", "search": "The learned potential PET-MAD relaxed 112 starts, which were made by docking it at random sites. It then tried 64 changes to the lowest. Another learned potential relaxed 144 more starts. DFT relaxed 4 of the proposed structures.", "known_errors": ["Against 9 binding energies of H, O and small molecules on Ru, Rh and Ir, derived from measurements, the mean absolute error was 0.33 eV (29% of the mean size) in rev-vdW-DF2, 0.49 (43%) in r²SCAN+rVV10, 0.33 (29%) in optB88-vdW and 0.29 (25%) in RPBE. In rev-vdW-DF2, all of them were too strong. RPBE's error is mostly that of NH₃ and two alkanes, which it binds too weakly or not at all. In rev-vdW-DF2, 7 differences between them of over 0.2 eV (0.61 on average) were 25% off, and 100% had the right sign. So rev-vdW-DF2 missed our pass mark (0.2 eV and 25%, with differences under 50% off and 85% right in sign). Trends between faces are barely tested. No measured case had a halogen, a precursor or a large ligand, or was on Mo or a compound.", "A random 75 early fragments were searched again, about three times as hard and from another seed. In rev-vdW-DF2 that found a state over 0.1 eV lower (3% of a mean formation energy) in 6 of them, by at most 0.8 eV. The larger ones among them had had about 50 to 65 starts on PET-MAD, where later ones have 112."], "first_starts_that_became_something_else_on_PET-MAD": {"CCHNC* + H*": 5, "CHC* + CNH*": 4, "CHCNHC*": 3, "CCNHC* + H*": 1}, "formation_energy_eV": {"reaction": "3 CH4(g) + NH3(g) → CCHNHC* + 6.5 H2(g)", "rev-vdW-DF2": 4.07, "r²SCAN+rVV10": 4.79, "optB88-vdW": 4.14, "RPBE": 5.5, "range": "1.43 eV, 31% of their mean size (0.72 eV without RPBE)", "signs": "agree"}, "in_rev-vdW-DF2": {"bonded": "C to 3 Ni (×2)", "bonds_to_the_slab_Å": {"C1–Ni(s)": [1.89, 1.89, 1.89], "C6–Ni(s)": [1.86, 1.87, 1.87]}, "own_bonds_Å": {"C1–C2": 1.39, "C2–H3": 1.09, "C2–N4": 1.37, "N4–H5": 1.02, "N4–C6": 1.38}, "bader_charge_e": -0.68, "bader_charges_e": {"C1": -0.44, "C2": 0.41, "H3": 0.07, "N4": -1.14, "H5": 0.41, "C6": 0.0}, "work_function_eV": {"clean": 5.33, "with_it": 4.22}, "d_band_centre_of_the_bonded_atoms_when_clean_eV": -1.46, "moment_of_the_cell_μB": {"clean": 41.45, "with_it": 39.14}, "largest_move_of_a_slab_atom_Å": 0.13, "wavenumbers_cm-1": "140 245 257 405 409 455 487 519 540 727 798 1071 1118 1183 1322 1429 3079 3417", "poses_and_their_eV_above_it_on_the_structures_mesh": [["C to 3 Ni (×2)", 0.0], ["C to 3 Ni (×2)", 0.07], ["C to 3 Ni (×2)", 0.13], ["C to 3 Ni (×2); C to 1 Ni", 0.48]], "structure_Å": "C1 0.00 0.00 1.27; C2 0.00 -0.63 2.51; H3 0.01 -0.14 3.49; N4 0.00 -2.00 2.48; H5 0.00 -2.56 3.33; C6 0.00 -2.59 1.23; Ni(s) 0.00 -1.30 -0.11; Ni(s) -1.25 0.85 0.13; Ni(s) 1.24 0.85 0.13; Ni(s) 1.24 -3.47 0.13; Ni(s) -1.24 -3.47 0.13"}, "run_times": ["a search for a fragment's poses with the learned potential PET-MAD (70 atoms): 517 s on 16 vCPUs (Intel Xeon).", "relaxations with a learned potential, and not DFT (70 atoms): 20 s on one shared H100.", "rev-vdW-DF2 relaxation of a slab, 5 runs (64 to 70 atoms): 78 to 288 s each on 16 vCPUs (AMD EPYC, Intel Xeon).", "rev-vdW-DF2 single point on a slab, with a search for lower electronic states, 3 runs (64 to 70 atoms): 145 to 388 s each on 16 vCPUs (AMD EPYC, Intel Xeon).", "r²SCAN+rVV10 single point on a slab, with a search for lower electronic states, 2 runs (64 to 70 atoms): 402 to 550 s each on 16 vCPUs (AMD EPYC, Intel Xeon).", "optB88-vdW single point on a slab, with a search for lower electronic states, 2 runs (64 to 70 atoms): 158 to 370 s each on 16 vCPUs (AMD EPYC, Intel Xeon).", "RPBE single point on a slab, with a search for lower electronic states, 2 runs (64 to 70 atoms): 176 to 316 s each on 16 vCPUs (AMD EPYC, Intel Xeon).", "rev-vdW-DF2 force constants of an adsorbate by finite differences in the DFT code (70 atoms): 710 s on 16 vCPUs (AMD EPYC)."]}